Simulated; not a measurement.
{"formula": "NaTlZnCl4", "space_group": "P2_1/m", "property": "refractive index and optical absorption", "method": {"name": "r²SCAN+rVV10 by independent particles, moved to HSE06's gap, without excitons, local fields, phonons or spin–orbit coupling", "program": "dft", "known_error": "In our tests on 54 crystals with direct gaps over 1.2 eV, it missed the refractive index measured below the gap by 3% on average, while Abbe numbers were about a quarter too high, and absorption near the edge was often only half the measured."}, "notes": ["If p, d or f levels of Tl form a band edge, spin–orbit coupling mixes them, which can shrink the spread between polarisations.", "The onsets share the error of HSE06's gap. In our tests on ten halides of Tl or Pb, HSE06 without spin–orbit coupling missed the measured gap by 0.3 eV on average, either way.", "In our tests on five halides of Tl or Pb, HSE06's gap with the coupling was 0.4 to 1.0 eV narrower than the measured one.", "Coordinates of k are in the reciprocal axes of the conventional cell.", "The remaining notes are on the crystal's structure and ground state.", "Without spin–orbit coupling, the gap in r²SCAN+rVV10 of a halide of Tl or Pb is typically about 10% too narrow.", "With spin–orbit coupling a gap in r²SCAN+rVV10 is usually too narrow, so it needn't be nearer the real one than the gap without."], "caution": "Some of these results are doubtful; see the notes after them.", "values": {"refractive_index_at_long_wavelengths": 1.82, "electronic_permittivity": 3.3, "refractive_index_at_589_nm": 1.86, "refractive_index_at_589_nm_by_polarisation": {"along b": 1.83, "at 8° from a": 1.84, "nearly perpendicular to the ab plane": 1.9}, "birefringence_at_long_wavelengths": 0.062, "birefringence_at_589_nm": 0.069, "abbe_number": 31, "onset_of_direct_absorption_at_1_per_μm_eV": 5.43, "onset_above_band_gap_eV": 0.19, "onset_of_direct_absorption_at_10_per_μm_eV": 5.64, "direct_absorption_at_589_nm_per_μm": 0, "efficiency_of_an_ideal_solar_cell_0.5_μm_thick_by_direct_absorption_percent": 0.0}, "structure": {"cell": {"a": 6.572, "b": 6.839, "c": 8.453, "beta": 108.01}, "sites": [["Na", "2e", 0.2236, 0.25, 0.0569], ["Tl", "2e", 0.2446, 0.25, 0.5606], ["Zn", "2e", 0.7748, 0.25, 0.178], ["Cl", "2e", 0.551, 0.25, 0.9171], ["Cl", "2e", 0.5897, 0.25, 0.3622], ["Cl", "4f", -0.0069, 0.4954, 0.7785]], "relaxed_in": "r²SCAN+rVV10", "starting_structure": "a calculated one from the Alexandria database"}, "ground_state": {"method": "r²SCAN+rVV10", "program": "dft", "energy_above_hull_meV_per_atom": 20, "magnetic_order": "none"}, "notes_on_the_results": {"notes": ["Every transition is moved up by 0.63 eV, which makes the least direct gap 5.42 eV, as in HSE06. The band gap in HSE06 is 5.24 eV, and without phonons nothing is absorbed between the two.", "The transition across r²SCAN+rVV10's least direct gap, at the zone-boundary point k = (0, 0, 0.5), is allowed: its Kane energy 2|p|²/m is 3.32 eV, as a mean over polarisations.", "Some polarisation reaches 1 per μm at 5.42 eV, and at 5.61 eV all of them do, a spread of 0.20 eV. The first polarisation lies at 7° from c and the last along b, 90° apart.", "Up to 12 eV, the mean ε₂, smoothed by 0.1 eV, has peaks of 5.7 at 6.7 eV and 4.1 at 10.5 eV.", "Spin–orbit coupling, which is left out, narrows the least direct gap by 0.23 eV, and may move the onsets by as much."]}, "run_times": {"this_property": ["HSE06 single point with band energies (14 atoms, 20 k-points, bands at 8 k-points): 27 s on 16 vCPUs (Intel Xeon).", "r²SCAN+rVV10 single point with independent-particle optics (14 atoms, 48 k-points, 24-point k-mesh for the optics, 128 bands, k·p interpolation between the k-points): 1.9 min on 4 vCPUs (Intel Xeon).", "r²SCAN+rVV10 single point with independent-particle optics (14 atoms, 48 k-points, 1 k-point for the optics, 37 empty bands): 43 s on 4 vCPUs (Intel Xeon).", "Together these used 18 vCPU-minutes."]}}